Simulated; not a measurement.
{"formula": "ZnGa2O4", "space_group": "Fd-3m", "property": "electronic permittivity and Born charges", "method": {"name": "HSE06 perturbation theory, with the ions held, on the structure from r²SCAN", "program": "dft", "known_error": "In our tests of HSE06 on 19 crystals without moments, the electronic permittivity was typically 2% from the measured one, and at worst 35% too low."}, "notes": ["The indices and the reflectance, at normal incidence, hold well below the gap and above the vibrations, and the polarisability is by Clausius and Mossotti's relation.", "Tensors have x along a and y in the plane of a and b, and a Born tensor is that of the atom at its site's listed position, with a row for each direction of the field.", "The structure's stability wasn't tested in HSE06.", "The remaining notes are on the crystal's structure and ground state.", "The gap in r²SCAN is typically 20 to 30% too narrow, by our tests."], "caution": "The crystal's structure or ground state is in some doubt; see the notes after the results.", "values": {"electronic_permittivity": 3.65, "refractive_index": 1.91, "principal_refractive_indices": [1.91, 1.91, 1.91], "birefringence": 0.0, "reflectance_below_the_gap": 0.098, "electronic_polarisability_Å3_per_formula_unit": 8.08, "electronic_permittivity_tensor": [[3.65, 0, 0], [0, 3.65, 0], [0, 0, 3.65]], "born_charges_e": [{"site": "Zn", "mean": 2.26}, {"site": "Ga", "mean": 3.11, "tensor": [[3.11, 0.28, 0.28], [0.28, 3.11, 0.28], [0.28, 0.28, 3.11]]}, {"site": "O", "mean": -2.12, "tensor": [[-2.12, -0.12, -0.12], [-0.12, -2.12, -0.12], [-0.12, -0.12, -2.12]]}]}, "measured": ["The measured electronic permittivity is 3.78, at room temperature, by infrared ellipsometry, on a single crystal (Stokey et al., Applied Physics Letters, 2020).", "The measured refractive index is 1.91, in the long-wavelength limit, at room temperature, by spectroscopic ellipsometry, on a single crystal (Hilfiker et al., Applied Physics Letters, 2021).", "An index that is measured with visible or near-infrared light lies above its long-wavelength limit, and the more so the nearer the light is to the gap.", "Measured: refractive index 2.074 (spinel, single crystal, at 300 nm, ellipsometry)."], "structure": {"origin_choice": 2, "cell": {"a": 8.328}, "sites": [["Zn", "8a", 0.125, 0.125, 0.125], ["Ga", "16d", 0.5, 0.5, 0.5], ["O", "32e", 0.2616, 0.2616, 0.2616]], "relaxed_in": "r²SCAN", "starting_structure": "a calculated one from the Materials Project"}, "ground_state": {"method": "r²SCAN", "program": "dft", "energy_above_hull_meV_per_atom": 0, "magnetic_order": "none"}, "notes_on_the_results": {"notes": ["The remaining notes are on the crystal's structure and ground state.", "Learned potentials relaxed some other structures of this formula and put them higher, and DFT didn't calculate them, so one may still be lower."]}, "run_times": {"this_property": ["HSE06 single point (14 atoms, 16 k-points): 13 s on 16 vCPUs (AMD EPYC).", "HSE06 DFPT permittivity and Born charges with their ground state (14 atoms, 16 k-points, 32-point k-mesh for the field's response in a reduced basis, 2×2×2 k-mesh for the exact exchange in that response): 6.2 min on 16 vCPUs (Intel Xeon).", "Together these used 1.7 vCPU-hours."]}}